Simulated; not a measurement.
{"material": "amorphous Al₀.₆Mg₀.₄O₁.₁₁N₀.₁₂ on GaN", "family": "amorphous insulators on GaN and silicon carbide", "design": {"channel": "GaN", "host": "Al", "guest": "Mg", "share": 0.4, "nitrogen": 0.1}, "what": "one cell of amorphous Al₀.₆Mg₀.₄O₁.₁₁N₀.₁₂", "formula": "Al35Mg23N7O65", "method": "Quenched from the melt with the learned potential PET-MAD, which also gave the vibrations, and relaxed with its cell in r²SCAN (our DFT code). The gap with vibrations is from one snapshot, so its difference from the gap at rest is noisy. A gap is at Γ. It passes over one filled level for every 20 anions, and up to as many empty ones that are spread over fewer than ten atoms. The optical permittivity is from r²SCAN in VASP.", "check_against_measurements": {"summary": "Barriers for holes were compared with 18 photoemission values from three groups, mostly of simple oxides on GaN. A change of insulator within one group's values was 0.63 eV off, against 1.03 eV for predicting no change, but among the metal oxides alone it was hardly better than predicting no change. Barriers for electrons failed the same check (1.6 eV off, no better than no change), and oxynitrides, the interface's own dipole and the other properties are unchecked.", "properties": {"barrier for holes": {"bar": "missed, with an error in a change of 0.63 eV, where 0.5 was allowed and predicting no change gives 1.03", "least_change_taken_as_resolved": "0.65 eV"}}, "failed": {"barrier for electrons": "an error in a change of 1.63 eV, against a bar of 0.50 and 1.60 for predicting no change"}}, "known_limit": "Against 12 measured cases on GaN and SiC, ten of this method's conduction edges were within about 0.8 eV, as often high as low. MgO's was about 3 eV too low, and that of an oxide of Al and Ti 1.5 eV too high. So a change in the barrier for electrons between insulators was no better than predicting none.", "caveats": ["By our own rule, a cell is partly crystallised if its cations' strongest Bragg peak is over half a perfect crystal's. Glassy ones have 0.15 to 0.4 of it, and some lie between.", "The hybrid's gaps of these glasses can miss those of real films by about 2 eV either way. Silica's is 9.9 eV against a measured 8.9 (Afanas'ev and Stesmans, 2000), and MgO's barriers on GaN are 2.3 eV for holes and 0.1 for electrons, against a measured 1.2 and 2.8 (Supardan and colleagues, 2019)."], "quench_ps": 14.1, "partly_crystallised": false, "density_g_cm3": 2.769, "optical_permittivity_zz": 2.766, "gap_ev": {"r2scan": 3.663, "hse06": 4.568, "dielectric_dependent_pbe0": 6.292, "dielectric_dependent_pbe0_with_vibrations": 6.084}, "cations": {"Al": {"anions_around": 4.086, "median_bond_angstrom": 1.789}, "Mg": {"anions_around": 4.565, "median_bond_angstrom": 2.046}}, "largest_force_left_ev_angstrom": 0.054, "structure_from_learned_potential": {"lattice_angstrom": [[11.626, 0.0, 0.0], [0.0, 11.626, 0.0], [0.0, 0.0, 11.626]], "sites_fractional": [["O", 0.5925, 0.9424, 0.3729], ["O", 0.9103, 0.4238, 0.6558], ["Al", 0.748, 0.871, 0.5458], ["O", 0.812, 0.8989, 0.4087], ["O", 0.2529, 0.7564, 0.7313], ["Al", 0.2511, 0.1095, 0.8526], ["O", 0.0651, 0.7683, 0.4845], ["Mg", 0.0456, 0.7647, 0.6629], ["O", 0.855, 0.2858, 0.1302], ["Al", 0.7288, 0.9678, 0.3033], ["O", 0.3598, 0.3097, 0.6605], ["Al", 0.1333, 0.363, 0.8947], ["O", 0.5202, 0.2428, 0.0681], ["Al", 0.7104, 0.6416, 0.4143], ["O", 0.8486, 0.0671, 0.7708], ["Al", 0.7556, 0.6823, 0.925], ["O", 0.0881, 0.9674, 0.3607], ["Mg", 0.2125, 0.844, 0.3955], ["Al", 0.8981, 0.1427, 0.1529], ["O", 0.7625, 0.6527, 0.0836], ["Al", 0.683, 0.3037, 0.8007], ["Al", 0.6475, 0.5946, 0.1696], ["Al", 0.1489, 0.1722, 0.0808], ["Al", 0.3244, 0.4164, 0.3207], ["O", 0.8629, 0.0726, 0.0194], ["O", 0.4433, 0.1388, 0.3243], ["Al", 0.4742, 0.3952, 0.0902], ["O", 0.4084, 0.1049, 0.88], ["O", 0.1361, 0.747, 0.9522], ["Mg", 0.9007, 0.6235, 0.1851], ["Al", 0.5659, 0.9107, 0.0869], ["O", 0.2879, 0.1508, 0.1325], ["O", 0.86, 0.5893, 0.8666], ["O", 0.9451, 0.4612, 0.2374], ["O", 0.7006, 0.9239, 0.1597], ["N", 0.4538, 0.8952, 0.7103], ["O", 0.4983, 0.7767, 0.0964], ["O", 0.3583, 0.3991, 0.9943], ["Al", 0.5071, 0.6689, 0.9894], ["Al", 0.8142, 0.1502, 0.9014], ["Mg", 0.5168, 0.2656, 0.6497], ["Mg", 0.9695, 0.9162, 0.47], ["O", 0.4629, 0.0108, 0.1417], ["Mg", 0.7581, 0.4044, 0.5817], ["Mg", 0.7011, 0.9283, 0.8228], ["Al", 0.5526, 0.7939, 0.3856], ["Al", 0.0356, 0.4953, 0.6174], ["N", 0.605, 0.6691, 0.8649], ["O", 0.0185, 0.5282, 0.472], ["O", 0.07, 0.6094, 0.7115], ["O", 0.3291, 0.8939, 0.9274], ["O", 0.6473, 0.7567, 0.513], ["N", 0.5155, 0.547, 0.0929], ["Mg", 0.1074, 0.1407, 0.363], ["Al", 0.0774, 0.9602, 0.2083], ["Mg", 0.2492, 0.5705, 0.7077], ["O", 0.5755, 0.9395, 0.9363], ["O", 0.8207, 0.2989, 0.8708], ["O", 0.3999, 0.5362, 0.3702], ["O", 0.6917, 0.2426, 0.658], ["Mg", 0.1349, 0.7448, 0.121], ["N", 0.0497, 0.113, 0.1845], ["Mg", 0.441, 0.9745, 0.3066], ["O", 0.3109, 0.3119, 0.4306], ["Mg", 0.0658, 0.9076, 0.9498], ["Al", 0.943, 0.9606, 0.7098], ["Mg", 0.4807, 0.5056, 0.52], ["N", 0.6072, 0.6772, 0.2998], ["Mg", 0.9624, 0.3979, 0.0507], ["Mg", 0.0382, 0.4018, 0.3674], ["N", 0.6754, 0.9744, 0.6449], ["Al", 0.7585, 0.1087, 0.6422], ["O", 0.4699, 0.12, 0.5605], ["O", 0.9994, 0.4238, 0.8763], ["O", 0.0279, 0.5621, 0.066], ["O", 0.0683, 0.6636, 0.2636], ["O", 0.8352, 0.1107, 0.5189], ["O", 0.4428, 0.5717, 0.6741], ["O", 0.529, 0.3339, 0.487], ["O", 0.1792, 0.4314, 0.2789], ["Mg", 0.8336, 0.902, 0.0585], ["O", 0.0313, 0.8806, 0.7938], ["Al", 0.5269, 0.1993, 0.9232], ["Al", 0.5272, 0.9951, 0.6145], ["Al", 0.8644, 0.4474, 0.8024], ["Al", 0.4357, 0.2208, 0.4471], ["O", 0.8128, 0.0976, 0.2776], ["O", 0.2557, 0.9269, 0.5373], ["O", 0.9943, 0.8722, 0.1109], ["O", 0.0303, 0.0087, 0.5991], ["O", 0.1805, 0.1748, 0.5261], ["Al", 0.8195, 0.3778, 0.2448], ["Al", 0.1722, 0.0447, 0.5932], ["O", 0.6971, 0.4612, 0.2259], ["Al", 0.9995, 0.659, 0.4029], ["O", 0.7141, 0.4463, 0.7478], ["O", 0.1081, 0.31, 0.0352], ["Al", 0.8518, 0.1912, 0.3992], ["O", 0.4212, 0.3433, 0.2256], ["N", 0.5301, 0.3277, 0.8288], ["O", 0.2396, 0.0226, 0.7299], ["Al", 0.2988, 0.5366, 0.9934], ["Mg", 0.6217, 0.4009, 0.3654], ["O", 0.6633, 0.1472, 0.8779], ["Al", 0.12, 0.5354, 0.1876], ["O", 0.4007, 0.8129, 0.3578], ["O", 0.2136, 0.2523, 0.8335], ["Mg", 0.3562, 0.3508, 0.8233], ["O", 0.366, 0.6554, 0.9227], ["O", 0.1648, 0.0579, 0.9686], ["Mg", 0.0327, 0.6028, 0.8922], ["Mg", 0.431, 0.6539, 0.2396], ["Al", 0.4489, 0.9549, 0.86], ["Mg", 0.3046, 0.9818, 0.0774], ["Mg", 0.5139, 0.7222, 0.7204], ["O", 0.7984, 0.8295, 0.9148], ["Al", 0.4267, 0.183, 0.1792], ["O", 0.2115, 0.8871, 0.1846], ["O", 0.217, 0.4927, 0.8663], ["Al", 0.3021, 0.8878, 0.6746], ["Al", 0.2437, 0.3071, 0.5699], ["O", 0.8773, 0.849, 0.6243], ["O", 0.1717, 0.4297, 0.6158], ["O", 0.2491, 0.5973, 0.1252], ["Mg", 0.566, 0.5084, 0.7953], ["O", 0.6659, 0.5163, 0.4879], ["O", 0.7712, 0.3183, 0.3799], ["O", 0.9877, 0.2487, 0.3832], ["O", 0.8522, 0.6585, 0.3617], ["Al", 0.2666, 0.764, 0.8843]]}, "structure_after_r2scan": {"lattice_angstrom": [[12.164, -0.101, 0.074], [-0.101, 11.502, -0.128], [0.074, -0.128, 11.324]], "sites_fractional": [["O", 0.6138, 0.9467, 0.3753], ["O", 0.9223, 0.4176, 0.6657], ["Al", 0.75, 0.8777, 0.5434], ["O", 0.817, 0.8902, 0.4011], ["O", 0.2758, 0.7519, 0.735], ["Al", 0.2583, 0.1216, 0.8414], ["O", 0.0412, 0.7744, 0.498], ["Mg", 0.0062, 0.7624, 0.6708], ["O", 0.8623, 0.2744, 0.1182], ["Al", 0.7416, 0.9644, 0.2977], ["O", 0.369, 0.2867, 0.6321], ["Al", 0.1433, 0.3697, 0.8938], ["O", 0.5063, 0.2484, 0.0654], ["Al", 0.7266, 0.6392, 0.414], ["O", 0.8505, 0.0831, 0.7687], ["Al", 0.755, 0.6678, 0.9237], ["O", 0.0728, 0.9711, 0.3631], ["Mg", 0.1698, 0.8324, 0.3903], ["Al", 0.91, 0.1361, 0.1457], ["O", 0.7543, 0.6281, 0.0791], ["Al", 0.6892, 0.3068, 0.8052], ["Al", 0.6435, 0.5733, 0.1699], ["Al", 0.1578, 0.1721, 0.0755], ["Al", 0.3055, 0.424, 0.3118], ["O", 0.8699, 0.0666, 0.0112], ["O", 0.4222, 0.1488, 0.3331], ["Al", 0.4588, 0.398, 0.0826], ["O", 0.4097, 0.1148, 0.8686], ["O", 0.1415, 0.7585, 0.9488], ["Mg", 0.8876, 0.6115, 0.1785], ["Al", 0.5688, 0.9189, 0.0881], ["O", 0.2886, 0.1381, 0.1257], ["O", 0.8713, 0.5884, 0.8733], ["O", 0.9251, 0.4531, 0.2304], ["O", 0.7036, 0.9261, 0.1509], ["N", 0.4509, 0.8935, 0.7083], ["O", 0.5031, 0.7833, 0.1006], ["O", 0.3635, 0.4117, 0.9678], ["Al", 0.5115, 0.6715, 0.9941], ["Al", 0.8098, 0.1526, 0.9058], ["Mg", 0.5359, 0.2605, 0.6417], ["Mg", 0.9577, 0.9277, 0.4769], ["O", 0.4698, 0.0163, 0.1537], ["Mg", 0.7787, 0.4056, 0.5936], ["Mg", 0.6658, 0.8643, 0.8141], ["Al", 0.5771, 0.792, 0.3844], ["Al", 0.0389, 0.4919, 0.6197], ["N", 0.6021, 0.6726, 0.8587], ["O", 0.017, 0.5276, 0.4733], ["O", 0.0685, 0.6147, 0.7118], ["O", 0.3321, 0.9044, 0.9367], ["O", 0.6649, 0.755, 0.51], ["N", 0.5126, 0.5464, 0.0927], ["Mg", 0.1024, 0.1444, 0.3629], ["Al", 0.0726, 0.9649, 0.2074], ["Mg", 0.2331, 0.5773, 0.7124], ["O", 0.5681, 0.9445, 0.9327], ["O", 0.8228, 0.3029, 0.8747], ["O", 0.3759, 0.5465, 0.3678], ["O", 0.7017, 0.245, 0.6548], ["Mg", 0.114, 0.7527, 0.1172], ["N", 0.0558, 0.1184, 0.1794], ["Mg", 0.4634, 0.9848, 0.3286], ["O", 0.3071, 0.3357, 0.4369], ["Mg", 0.0733, 0.9227, 0.946], ["Al", 0.9391, 0.9728, 0.7173], ["Mg", 0.4198, 0.4743, 0.5185], ["N", 0.6188, 0.6614, 0.3034], ["Mg", 0.9804, 0.3918, 0.0649], ["Mg", 0.0208, 0.4024, 0.3572], ["N", 0.6729, 0.9707, 0.6522], ["Al", 0.7581, 0.1048, 0.6471], ["O", 0.4845, 0.1122, 0.5539], ["O", 0.0079, 0.4215, 0.8884], ["O", 0.0352, 0.5843, 0.0864], ["O", 0.0964, 0.6809, 0.2884], ["O", 0.8339, 0.0947, 0.5185], ["O", 0.4132, 0.5419, 0.6871], ["O", 0.5239, 0.3412, 0.484], ["O", 0.1637, 0.4354, 0.278], ["Mg", 0.8346, 0.9019, 0.0452], ["O", 0.0132, 0.8814, 0.8005], ["Al", 0.5263, 0.2071, 0.9166], ["Al", 0.5336, 0.9886, 0.6146], ["Al", 0.8754, 0.4412, 0.8153], ["Al", 0.4192, 0.2286, 0.4658], ["O", 0.832, 0.0876, 0.2726], ["O", 0.2437, 0.911, 0.5282], ["O", 0.9912, 0.8766, 0.107], ["O", 0.0317, 0.0177, 0.6082], ["O", 0.1896, 0.1659, 0.5162], ["Al", 0.807, 0.3615, 0.2324], ["Al", 0.1697, 0.0347, 0.587], ["O", 0.6852, 0.4357, 0.2195], ["Al", 0.9958, 0.6607, 0.4071], ["O", 0.7273, 0.4512, 0.7583], ["O", 0.1263, 0.3152, 0.0374], ["Al", 0.8574, 0.1828, 0.4013], ["O", 0.3871, 0.3467, 0.2095], ["N", 0.5376, 0.3309, 0.8142], ["O", 0.2452, 0.0216, 0.7214], ["Al", 0.3028, 0.546, 0.9882], ["Mg", 0.6397, 0.3988, 0.3841], ["O", 0.6645, 0.1643, 0.8884], ["Al", 0.1372, 0.5574, 0.1974], ["O", 0.4369, 0.8147, 0.3612], ["O", 0.2258, 0.2682, 0.8144], ["Mg", 0.373, 0.3651, 0.794], ["O", 0.3743, 0.6675, 0.9217], ["O", 0.1606, 0.0744, 0.9478], ["Mg", 0.0409, 0.6036, 0.8982], ["Mg", 0.4429, 0.6616, 0.2527], ["Al", 0.4455, 0.9635, 0.8599], ["Mg", 0.3173, 0.9688, 0.1011], ["Mg", 0.4561, 0.704, 0.7482], ["O", 0.7852, 0.8166, 0.9115], ["Al", 0.4157, 0.1855, 0.1813], ["O", 0.1989, 0.8884, 0.1876], ["O", 0.2032, 0.5152, 0.877], ["Al", 0.306, 0.8864, 0.6639], ["Al", 0.2369, 0.3015, 0.5731], ["O", 0.8704, 0.8617, 0.6283], ["O", 0.1708, 0.4265, 0.6255], ["O", 0.2571, 0.6024, 0.1243], ["Mg", 0.5792, 0.5075, 0.7851], ["O", 0.7129, 0.5102, 0.489], ["O", 0.7721, 0.299, 0.3716], ["O", 0.9869, 0.2479, 0.3984], ["O", 0.8621, 0.6581, 0.3496], ["Al", 0.2716, 0.7731, 0.8924]]}, "run_times": ["r²SCAN and HSE06 on the channel's crystal in our DFT code (4 atoms): 11 s on 16 vCPUs (Intel Xeon).", "melt, quench and vibrations of the glass with PET-MAD, 6 runs (130 atoms): 2,244 to 2,586 s each on 4 vCPUs (AMD EPYC).", "r²SCAN relaxation of the glass in our DFT code, 6 runs (130 atoms): 217 to 1,119 s each on 16 vCPUs (Intel Xeon).", "levels of the glass in our DFT code, once with HSE06 and twice with dielectric-dependent PBE0, 6 runs (130 atoms): 269 to 366 s each on 16 vCPUs (Intel Xeon).", "melt and quench of the insulator on the channel with PET-MAD, 10 runs (311 atoms): 1,454 to 2,115 s each on 16 vCPUs (AMD EPYC).", "r²SCAN relaxation of the stack in our DFT code, 10 runs (401 atoms): 315 to 1,125 s each on 16 vCPUs (Intel Xeon)."]}